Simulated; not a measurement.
{"formula": "Y5Ga3", "space_group": "C2/m", "property": "vacancy", "of": {"defect": "Y vacancy", "charge": 0}, "method": {"name": "r²SCAN supercell, relaxed in a fixed cell", "program": "dft", "known_error": "In 25 pure metals the vacancy's energy was 0.3 eV from the measured one on average and up to 1.1 eV off; no alloy or metallic compound was checked, and of magnetic compounds only two oxides, whose O vacancies were 0.3 and 0.9 eV too high."}, "notes": ["An element's sites are numbered in the order in which the structure lists them."], "caution": "The crystal's structure or ground state is in some doubt; see the notes after the results.", "structure": {"cell": {"a": 8.623, "b": 14.749, "c": 6.603, "beta": 91.55}, "sites": [["Y", "4g", 0, 0.1445, 0], ["Y", "4h", 0, 0.1866, 0.5], ["Y", "4i", 0.2691, 0, 0.2824], ["Y", "8j", 0.1288, 0.3787, 0.228], ["Ga", "4i", 0.0886, 0, 0.6834], ["Ga", "8j", 0.1991, 0.2981, 0.7918]], "relaxed_in": "r²SCAN", "starting_structure": "a calculated one from the Materials Cloud three-dimensional crystals database, as copied in the data set Massive Atomic Diversity"}, "values": {"formation_energy_with_its_atom_put_in_its_element_eV": null, "element_as": null, "change_of_net_moment_muB": null}, "ground_state": {"method": "r²SCAN", "program": "dft", "energy_above_hull_meV_per_atom": 16, "magnetic_order": "ferromagnetic", "kind_of_order_is_decided_in_this_method": false}, "notes_on_the_results": {"notes": ["Its energy isn't settled. Of the 32 atoms over 5.1 Å away, it moves 1 by more than the 0.5 Å that is allowed. The largest such move is Ga's 0.51 Å, so the supercell may be too small for it, or the crystal unstable. In a supercell of 48 atoms that repeats every 10.7 Å, the calculation gave 2.54 eV for the vacancy on Y4, against hcp Y (space group P6_3/mmc, ferromagnetic in r²SCAN, unlike the real metal; the moments lower that metal by about 40 meV per Y atom). The cell's net moment changed by −1.79 μB. A lone vacancy's energy in this crystal may be very different, so nothing here counts as a value. A learned potential (PET-OMat) gave DFT its first guess.", "The remaining notes are on the crystal's structure and ground state.", "Another structure of this formula, a measured one (COD 1528255) in space group P4/ncc, lies 6 meV per atom below the crystal.", "The magnetic order is undecided, since a rougher run with opposed spins, which are slight within the atomic spheres, ended near or below parallel spins and wasn't followed up. DFT often gives a metal weak moments that the real one lacks, so this one's may not be real."]}, "run_times": {"this_property": ["The learned potential PET-OMat, relaxations of a supercell with a vacancy (47 atoms, 4 defect positions): 31 s on 16 vCPUs (Intel Xeon).", "r²SCAN relaxation in a fixed cell, 9 runs (18 k-points, spin-polarised): from 3.2 min (47 atoms, 5 steps) to 43 min (47 atoms, 11 steps) on 16 vCPUs, summing to 2.4 h.", "r²SCAN single point, 6 runs (spin-polarised): from 81 s (16 atoms, 54 k-points) to 11 min (47 atoms, 18 k-points) on 16 vCPUs (Intel Xeon), summing to 39 min.", "r²SCAN single point, 3 runs (147 k-points, spin-polarised): from 29 min to 44 min (both of those: 47 atoms) on 32 vCPUs (Intel Xeon), summing to 1.7 h.", "Together these used 104 vCPU-hours.", "Its runs, timed or not, include those on the perfect crystal, but not any shared ones behind its element's energy."]}}